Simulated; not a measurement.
{"formula": "Ca(BH4)2", "space_group": "P4_2/m", "property": "lattice thermal conductivity", "of": {"temperature_K": 300}, "method": {"name": "the phonons' Boltzmann equation with three-phonon, four-phonon and isotope scattering, and wave-like tunnelling between branches, on forces from r²SCAN", "program": "The DFT code, phono3py 4.13 and FourPhonon 1.3, with our own scripts for the force constants", "known_error": "In our tests near 300 K, some in PBEsol, crystals that were too anharmonic for this method or had imaginary modes came out at 0.3 to 4 times the measured value."}, "notes": ["The crystal is taken as perfectly ordered, and any mixing of its elements on one kind of site, as in a solid solution, would usually lower the conductivity, and greatly if their masses differ widely.", "Wavevectors q are in the reciprocal axes of the conventional cell.", "The remaining notes are on the crystal's structure and ground state.", "The gap in r²SCAN is typically 20 to 30% too narrow, by our tests."], "caution": "Some of these results are doubtful; see the notes after them.", "structure": {"cell": {"a": 6.685, "c": 4.373}, "sites": [["Ca", "2c", 0, 0.5, 0], ["B", "4j", 0.2792, 0.1844, 0], ["H", "4j", 0.0981, 0.1734, 0], ["H", "4j", 0.3336, 0.0111, 0], ["H", "8k", 0.2733, 0.6599, 0.2742]], "relaxed_in": "r²SCAN", "starting_structure": "a calculated one from the Materials Project"}, "values": {"conductivity_W_per_m_K": null}, "ground_state": {"method": "r²SCAN", "program": "dft", "energy_above_hull_meV_per_atom": 9, "magnetic_order": "none"}, "notes_on_the_results": {"notes": ["The conductivity isn't settled, since at 300 K the calculated widths of its phonons are on average 50.2% of their frequencies, counting none as over 100%, and we trust this perturbation theory only up to 8%. Without four-phonon scattering, whose calculated rates are unsure once they are so high, the mean width would be 10.8%. The fitted force constants give no imaginary phonon.", "The solution itself came to 1.76 W/(m K), as a mean over directions. That and the figures below may be far off, and count as no values. In our tests, crystals that were too anharmonic mostly came out at 0.4 to 0.9 times their measured conductivities, but CuI at 4 times. The force constants were fitted to the forces in 64 randomly displaced supercells, with Born charges found by perturbation theory with r²SCAN.", "By direction, the solution came to 1.61 W/(m K) in the plane of a and b, and 2.06 along c.", "The heat capacity is 1.95 MJ/(m³ K). In displacements as large as classical thermal motion's, the cubic forces are 18% of the harmonic ones. The strongest bonds set that figure, which says little of a loosely held atom. Over all the modes, most of which carry little heat, the phonons' widths are on average 50.2% of their frequencies, and would be 10.8% without four-phonon scattering. Four-phonon collisions make 44% of the scattering of those that carry the heat.", "Half of the heat is carried by phonons below 59 cm⁻¹, and nine tenths below 133, in a spectrum that reaches 2486 and whose widest gap runs from 1321 to 2368. Half is carried by free paths of over 4.9 nm, in modes that hold 0.61% of the heat capacity. Half is carried by phonons that are faster than 3.3 km/s, and half by those that live longer than 1.2 ps. These medians follow whichever modes still carry the heat, so more scattering can raise them.", "By frequency, 30% of the heat is carried below 40 cm⁻¹, and from there, in steps of 20 cm⁻¹, the shares are 28, 18, 6, 5, 6, 2 and 1%, with 4% above 180. By branch, counted from the lowest at each wavevector, the first 6 carry 25, 25, 31, 3, 5 and 4%, and the other 60 together 7%.", "These are the 8 modes with the largest shares of the heat on this mesh of 225 wavevectors, each with its number of equivalent wavevectors, its frequency, speed and lifetime, and their joint share: branch 3 at q = (0, 0, 1/9), ×2, 60 cm⁻¹, 6.8 km/s, 3.7 ps, 11.2%; branch 3 at q = (1/5, 0, 1/9), ×8, 73 cm⁻¹, 5.7 km/s, 1.3 ps, 10.9%; branch 2 at q = (1/5, 0, 0), ×4, 29 cm⁻¹, 2.7 km/s, 5.4 ps, 6.6%; branch 1 at q = (1/5, 0, 0), ×4, 29 cm⁻¹, 3.6 km/s, 2.7 ps, 5.8%; branch 1 at q = (1/5, 0, 1/9), ×8, 38 cm⁻¹, 3.1 km/s, 1.7 ps, 4.4%; branch 1 at q = (0, 0, 1/9), ×2, 29 cm⁻¹, 3.4 km/s, 4.8 ps, 3.9%; branch 2 at q = (0, 0, 1/9), ×2, 29 cm⁻¹, 3.4 km/s, 4.8 ps, 3.9%; branch 2 at q = (1/5, 0, 1/9), ×8, 45 cm⁻¹, 3.2 km/s, 1.2 ps, 3.3%. The modes nearest Γ also stand for the longer waves that the mesh misses, so their shares, and those of the lowest frequencies, depend on the mesh. The four-phonon rates are sampled at random, so the lifetime and share of a mode that is scattered mostly that way can be far off.", "It would be 26% higher without four-phonon scattering, the same with one isotope of each element, and the same by relaxation times. Tunnelling between modes gives 75% of it, or 1.3 W/(m K), which is left out of the shares of the heat above. Our own correction for the longest sound waves, which phono3py's mesh samples poorly, gives 6% of the conductivity. In grains of 100 nm, whose walls scatter every phonon, it is 1.72 W/(m K), or 98% as much. That includes 1.3 W/(m K) of tunnelling, which was calculated again with the walls' scattering added to the modes' widths. Of the heat in those grains, tunnelling aside, half is carried below 59 cm⁻¹ and nine tenths below 134, and the lowest three branches carry 79%. With tunnelling, the conductivity within such a grain is 1.59 W/(m K) along a, 1.59 along b and 1.99 along c. Tunnelling isn't calculated again for the mean values without four-phonon scattering and with one isotope of each element, but is held at 1.3 W/(m K).", "By the fitted force constants, the lowest optical mode at Γ is 94 cm⁻¹, moving the atoms mostly along c, with 79% of its kinetic energy on Ca and 14% on B; and the lowest mode of the waves that double the cell, at M, is 39 cm⁻¹, moving the atoms mostly perpendicular to c, with 81% of its kinetic energy on Ca and 10% on H. Under 40 cm⁻¹ the fit can be off by tens of cm⁻¹, and can hide a weak instability. A mode can be low because its atoms are heavy, so these shares needn't show which atom is held most loosely.", "At 300 K its phonons are strongly damped. Heat then also shifts their frequencies, which is left out, and can change the value by a third or more. The widths and the four-phonon share may be too high, and the conductivity too low, since the crystal has stiff bonds, with phonons up to 2486 cm⁻¹, and where such bonds swing, as in a molecular ion, this method can overstate four-phonon scattering. Hydrogen's zero-point motion is large, and its effect on the force constants is left out. In our test, r²SCAN gave LiH 1.5 times its measured conductivity, and NaH 3 times a pressed pellet's.", "In its harmonic spectrum, by frozen waves, a mode at Γ or on the zone's boundary is too soft, beside the calculation's noise, to be sure of its frequency or that it's real.", "The remaining notes are on the crystal's structure and ground state.", "The crystal's relaxation began in space group P-4 with 22 atoms in the primitive cell, and ended within 0.03 Å of the higher symmetry of space group P4_2/m.", "The crystal lies 9 meV per atom above another structure of this formula, one from the Materials Project in space group Fddd."]}, "run_times": {"this_property": ["Drawing of randomly displaced supercells: 3 s on 4 vCPUs (AMD EPYC).", "r²SCAN single point, 68 runs: from 4 s (88 atoms, 2×2×2 k-mesh) to 23 s (110 atoms, 3×3×3 k-mesh) on 16 vCPUs, summing to 9.2 min.", "r²SCAN DFPT permittivity and Born charges with their ground state (22 atoms, 48 k-points, further k-points of its own for the field's response): 8 s on 16 vCPUs (Intel Xeon).", "phono3py and FourPhonon, phonon Boltzmann transport with three-phonon scattering and randomly sampled four-phonon processes, after a fit of force constants to given forces (22 atoms, 225 three-phonon q-points): 3.1 min on 16 vCPUs (Intel Xeon).", "Together these used 3.3 vCPU-hours."]}}